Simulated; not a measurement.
{"reaction": "WCl2(NMe2)4 → WCl2(NMe2)3 + NMe2", "what": "Loss of NMe2 from dichlorotetrakis(dimethylamido)tungsten as a radical, in the gas", "ligands": {"NMe2": "dimethylamido"}, "about": "Each species is calculated as one uncharged molecule in vacuum, in its lowest form found, whatever its form in a real solid, liquid or vapour. Molecules are chosen to fill series, and some have never been made.", "series": ["Loss of X from WCl2X4 as a radical, in the gas", "Loss of NMe2 from W(NMe2)ₙCl₆₋ₙ as a radical, in the gas"], "method": {"program": "The DFT code, in Gaussian basis sets, with all electrons and scalar relativity (X2C).", "structures": "Shapes, conformers and spins were searched with the learned potential OrbMol-v2. The lowest few of each spin were then relaxed in PBE0-D3(BJ), which also gave the harmonic vibrations. That used x2c-TZVPPall on C and H, and the energies' basis on other atoms.", "energies": "Single points on those structures, each with a search for lower electronic states, in x2c-TZVPPall (quadruple zeta from K on) with added diffuse functions, and with no counterpoise correction. Open shells are unrestricted, and so is a singlet where that lowers it. Each species has the spin that is lowest in ωB97M-V, which is the main method. ωB97M(2) is a double hybrid. Its second-order term can fail badly for a partly filled d shell, above all in the first row.", "thermal_terms": "An ideal gas at 1 bar, of rigid rotors with PBE0-D3(BJ)'s unscaled harmonic vibrations. The entropy of modes under about 100 cm⁻¹ is damped by Grimme's formula. Only one conformer counts, so entropies and free energies of floppy molecules are rough. All the methods share these terms, and the spin–orbit shift.", "charges_and_bond_orders": "Intrinsic charges and spin populations come from the DFT code's own form of intrinsic atomic orbitals, and bond orders are Wiberg–Mayer indices in similar orbitals.", "spin_orbit_coupling": "Its shift is that of self-consistent two-component PBE0, in a triple-zeta basis with spin–orbit core potentials on heavy atoms. A light degenerate radical has its first-order lowering instead, and a free F, Cl or Br atom has its hydride's shift plus that lowering (an atom's from the DFT code's built-in PBE atom)."}, "check_against_measurements": "This reaction counts as unchecked, as the check had too few cases like it. On 30 measured transition metals' bond enthalpies (nearly all to F, Cl or methyl, and none of them to Zr or Hf), ωB97M-V is off by a mean of 18 kJ/mol (4.8%), and passes the marks that were set beforehand.", "check_of_the_search": "Of 139 random reactions that were searched again, with 2.5 times the effort and other random starts, 0 of 263 species and 2 of 32 saddles came out over 4 kJ/mol lower. The largest fall in a barrier was 41 kJ/mol (13%). The reaction enthalpies moved by a mean of 0.1 kJ/mol (0.04%). That leaves out 1 whose repeat hadn't ended.", "products_less_reactants": {"enthalpy_at_298_K_kJ_per_mol": {"ωB97M-V": 169.9, "PBE0-D3(BJ)": 170.6, "r²SCAN-D4": 192.8, "ωB97M(2)": 210.8}, "agreement": "The 4 values agree on its sign. They span 41 kJ/mol, or 24% of ωB97M-V's.", "no_value": {"CCSD(T)": "A run failed, or lacked memory."}, "its_parts_kJ_per_mol": {"ωB97M-V electronic energy": 182.9, "spin–orbit shift": -1.4, "PBE0-D3(BJ) zero-point energy": -15.1, "heating to 298 K": 3.5}, "PBE0-D3(BJ)_entropy_at_298_K_J_per_mol_K": 213, "ωB97M-V_Gibbs_energy_at_1_bar_kJ_per_mol": {"298 K": 106, "500 K": 65, "700 K": 24}, "D3(BJ)_dispersion's_part_of_PBE0's_value_kJ_per_mol": 30.0}, "the_broken_bond_in_PBE0-D3(BJ)": {"ligand": "NMe2", "distances_Å": {"W–N": 1.982}, "bond_order": 0.97, "relaxed_force_constant_N_per_m": 319, "ligand's_intrinsic_charge_e": -0.15, "ligand's_Bader_charge_e": -0.36, "electronic_energy_to_part_the_unrelaxed_fragments_kJ_per_mol": 313, "their_relaxation_afterwards_kJ_per_mol": {"the rest": -128, "the ligand": -1}}, "ceilings_on_the_rate": {"method": "A rough ceiling, as no path was searched: the equilibrium constant, times the rate at which the two products would rejoin if every collision of hard spheres 5 Å across did so, and at most kT/h. A barrier to rejoining, a change of spin or the need to line up makes the real rate lower, perhaps by powers of ten. It's the forward rate alone, in the high-pressure limit, so a small molecule at a reactor's pressure can be far slower, and a surface far faster. The rates aren't checked against measurements, and an error of 10 kJ/mol changes one 8-fold at 300 °C. The methods share their entropies, whose error can be tenfold too, and isn't in the spread.", "200 °C": {"log10_of_the_rate_per_s": {"ωB97M-V": 2.1, "PBE0-D3(BJ)": 2.0, "r²SCAN-D4": -0.5, "ωB97M(2)": -2.5}, "spread_across_methods_in_powers_of_ten": 4.5, "in_ωB97M-V": {"set_by": "the products' parting", "ΔH_kJ_per_mol": 168, "log10_of_the_prefactor_of_exp(−ΔH/RT)_per_s": 20.6}}, "300 °C": {"log10_of_the_rate_per_s": {"ωB97M-V": 5.2, "PBE0-D3(BJ)": 5.2, "r²SCAN-D4": 3.1, "ωB97M(2)": 1.5}, "spread_across_methods_in_powers_of_ten": 3.7, "in_ωB97M-V": {"set_by": "the products' parting", "ΔH_kJ_per_mol": 167, "log10_of_the_prefactor_of_exp(−ΔH/RT)_per_s": 20.5}}, "400 °C": {"log10_of_the_rate_per_s": {"ωB97M-V": 7.4, "PBE0-D3(BJ)": 7.4, "r²SCAN-D4": 5.6, "ωB97M(2)": 4.2}, "spread_across_methods_in_powers_of_ten": 3.2, "in_ωB97M-V": {"set_by": "the products' parting", "ΔH_kJ_per_mol": 166, "log10_of_the_prefactor_of_exp(−ΔH/RT)_per_s": 20.3}}}, "species": [{"species": "WCl2(NMe2)4", "name": "dichlorotetrakis(dimethylamido)tungsten", "formula": "C8H24Cl2N4W", "spin": "singlet", "starts_relaxed": {"by the learned potential": 32, "by DFT, until clearly higher": 1}, "in_PBE0-D3(BJ)": {"bonds_to_the_centre": [{"ligand": "Cl", "count": 2, "distances_Å": {"W–Cl": 2.424}, "bond_order": 0.6, "relaxed_force_constant_N_per_m": 130, "ligand's_intrinsic_charge_e": -0.5}, {"ligand": "NMe2", "count": 2, "distances_Å": {"W–N": 1.965}, "bond_order": 0.99, "relaxed_force_constant_N_per_m": 334, "ligand's_intrinsic_charge_e": -0.15}, {"ligand": "NMe2", "count": 2, "distances_Å": {"W–N": 1.982}, "bond_order": 0.97, "relaxed_force_constant_N_per_m": 319, "ligand's_intrinsic_charge_e": -0.15}], "angles_degrees": {"Cl–W–Cl": [83], "Cl–W–N": [88, 89, 171], "N–W–N": [90, 91, 92, 101, 177]}, "centre's_charge_e": {"intrinsic": 1.54, "Bader": 2.67}, "dipole_moment_D": 6.36, "highest_filled_level_eV": -6.03, "orbital_gap_eV": 3.54, "zero_point_energy_kJ_per_mol": 873.9, "entropy_at_298_K_J_per_mol_K": 648, "strongest_harmonic_infrared_bands_[cm⁻¹,km/mol]": [[552, 103], [992, 435], [3005, 412], [3015, 96], [3045, 112]], "atoms_Å": "W 0.000 0.000 0.000; Cl -1.169 -1.207 -1.747; Cl 1.659 0.339 -1.736; C 1.755 2.280 0.851; N 1.171 1.006 1.215; C 1.721 0.557 2.473; H 1.249 2.708 -0.009; H 1.707 2.978 1.695; H 2.808 2.145 0.577; H 1.375 1.203 3.289; H 1.426 -0.464 2.694; H 2.817 0.606 2.462; C -2.883 -0.265 0.810; N -1.497 -0.423 1.198; C -1.411 -1.049 2.496; H -3.459 0.181 1.629; H -2.969 0.353 -0.078; H -3.323 -1.241 0.573; H -0.393 -1.346 2.727; H -2.050 -1.939 2.545; H -1.756 -0.358 3.277; C -1.101 2.090 -1.967; N -0.897 1.660 -0.606; C -1.446 2.616 0.329; H -0.591 3.045 -2.148; H -2.170 2.243 -2.161; H -0.719 1.353 -2.665; H -1.290 2.293 1.357; H -2.522 2.747 0.163; H -0.979 3.600 0.199; C 2.342 -1.850 0.515; N 0.907 -1.679 0.509; C 0.245 -2.963 0.543; H 2.654 -2.360 -0.405; H 2.852 -0.893 0.545; H 2.654 -2.465 1.367; H 0.615 -3.565 1.381; H -0.831 -2.846 0.618; H 0.452 -3.507 -0.386"}}, {"species": "WCl2(NMe2)3", "name": "dichlorotris(dimethylamido)tungsten", "formula": "C6H18Cl2N3W", "spin": "doublet", "⟨S²⟩_in_ωB97M-V": 0.758, "starts_relaxed": {"by the learned potential": 32, "by DFT, until clearly higher": 2}, "in_PBE0-D3(BJ)": {"bonds_to_the_centre": [{"ligand": "Cl", "count": 1, "distances_Å": {"W–Cl": 2.323}, "bond_order": 0.78, "relaxed_force_constant_N_per_m": 205, "ligand's_intrinsic_charge_e": -0.41}, {"ligand": "Cl", "count": 1, "distances_Å": {"W–Cl": 2.418}, "bond_order": 0.61, "relaxed_force_constant_N_per_m": 146, "ligand's_intrinsic_charge_e": -0.52}, {"ligand": "NMe2", "count": 2, "distances_Å": {"W–N": 1.925}, "bond_order": 1.09, "relaxed_force_constant_N_per_m": 358, "ligand's_intrinsic_charge_e": -0.14}, {"ligand": "NMe2", "count": 1, "distances_Å": {"W–N": 1.957}, "bond_order": 1.0, "relaxed_force_constant_N_per_m": 357, "ligand's_intrinsic_charge_e": -0.19}], "angles_degrees": {"Cl–W–Cl": [85], "Cl–W–N": [89, 91, 122, 176], "N–W–N": [93, 115]}, "centre's_charge_e": {"intrinsic": 1.4, "Bader": 2.38}, "centre's_intrinsic_spin_population": 0.98, "dipole_moment_D": 6.42, "highest_filled_level_eV": -5.49, "orbital_gap_eV": 3.65, "zero_point_energy_kJ_per_mol": 656.0, "entropy_at_298_K_J_per_mol_K": 582, "strongest_harmonic_infrared_bands_[cm⁻¹,km/mol]": [[371, 70], [994, 319], [3006, 155], [3013, 242], [3064, 76]], "atoms_Å": "W 0.000 0.000 0.000; Cl -2.150 0.771 0.422; Cl 0.405 0.532 2.324; C 1.538 -2.240 1.304; N 0.525 -1.817 0.360; C -0.179 -2.964 -0.185; H 1.078 -2.726 2.172; H 2.209 -2.960 0.822; H 2.117 -1.397 1.666; H 0.526 -3.650 -0.669; H -0.682 -3.514 0.618; H -0.931 -2.658 -0.908; C 0.544 -0.937 -2.741; N -0.467 -0.379 -1.862; C -1.703 -0.202 -2.595; H 0.723 -0.274 -3.596; H 0.218 -1.904 -3.142; H 1.485 -1.082 -2.213; H -1.546 0.464 -3.453; H -2.050 -1.163 -2.996; H -2.478 0.216 -1.960; C 2.657 1.396 0.280; N 1.445 1.177 -0.483; C 1.374 2.094 -1.607; H 3.525 1.323 -0.386; H 2.653 2.393 0.734; H 2.756 0.669 1.079; H 2.253 1.976 -2.251; H 0.476 1.925 -2.197; H 1.358 3.129 -1.250"}}, {"species": "NMe2", "name": "dimethylaminyl radical", "formula": "C2H6N", "smiles": "C[N]C", "spin": "doublet", "⟨S²⟩_in_ωB97M-V": 0.754}], "run_times": ["search over shapes, conformers and spins, with the learned potential OrbMol-v2, 3 runs (9 to 39 atoms): 11 to 671 s each on 4 vCPUs (AMD EPYC).", "PBE0-D3(BJ) relaxations and vibrations, in the DFT code, 2 runs (30 to 39 atoms): 1,164 to 2,123 s each on 16 vCPUs (AMD EPYC).", "single points in four functionals, with PBE0's charges and bond orders, in the DFT code, 2 runs (30 to 39 atoms): 368 to 498 s each on 16 vCPUs (AMD EPYC).", "PBE0-D3(BJ) relaxations and vibrations, in the DFT code (9 atoms): 16 s on 4 vCPUs (AMD EPYC).", "single points in four functionals, with PBE0's charges and bond orders, in the DFT code (9 atoms): 31 s on 4 vCPUs (AMD EPYC).", "PBE0 single points without and with spin–orbit coupling, in the DFT code, 2 runs (30 to 39 atoms): 47 to 187 s each on 16 vCPUs (AMD EPYC).", "CCSD(T) in a triple-zeta basis, and MP2 in a quadruple-zeta one, in the DFT code (39 atoms): 239 s on one H200.", "CCSD(T), not tried on CPUs once it had given no value on a GPU: 2 s on 4 vCPUs (AMD EPYC).", "PBE0 single points without and with spin–orbit coupling, in the DFT code (9 atoms): 23 s on 4 vCPUs (AMD EPYC).", "CCSD(T) in a triple-zeta basis, and MP2 in a quadruple-zeta one, in the DFT code (9 atoms): 28 s on 8 vCPUs (AMD EPYC).", "PBE0-D3(BJ) single points of the two unrelaxed fragments, in the DFT code (30 atoms): 42 s on 16 vCPUs (AMD EPYC)."]}